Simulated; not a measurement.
{"formula": "Ca2AuZn7", "space_group": "P-4m2", "property": "pair of antisites", "of": {"defect": "Au and Zn on each other's sites", "charge": 0}, "method": {"name": "r²SCAN supercell, relaxed in a fixed cell", "program": "dft", "known_error": "It wasn't checked against measurement; in our tests larger cells changed it by up to 0.52 eV, and may change it by more where the two atoms aren't neighbours or leave their sites."}, "notes": ["Two nearby atoms of unlike elements, from among Au, Ca and Zn, were exchanged in a supercell of 50 atoms that repeats every 9.3 Å, and all atoms were relaxed in the fixed cell.", "An element's sites are numbered in the order in which the structure lists them.", "The values leave out spin–orbit coupling."], "structure": {"cell": {"a": 4.146, "c": 10.918}, "sites": [["Ca", "2g", 0, 0.5, 0.2538], ["Au", "1a", 0, 0, 0], ["Zn", "1b", 0.5, 0.5, 0], ["Zn", "1c", 0.5, 0.5, 0.5], ["Zn", "1d", 0, 0, 0.5], ["Zn", "2g", 0, 0.5, 0.6328], ["Zn", "2g", 0, 0.5, 0.8583]], "relaxed_in": "r²SCAN", "starting_structure": "a calculated one from the Alexandria database"}, "values": {"energy_to_exchange_two_nearby_atoms_eV": -0.16}, "ground_state": {"method": "r²SCAN", "program": "dft", "energy_above_hull_meV_per_atom": 60, "magnetic_order": "none"}, "notes_on_the_results": {"notes": ["The cheapest pair that stays exchanged is Au–Zn4 (4.51 Å), whose exchange takes −0.16 eV. Since that is below zero, the crystal is lower with some atoms exchanged than in this order.", "The mean distance to the atoms that were nearest to each site goes from 2.59 to 2.53 Å with Zn on Au's site (4 Zn) and from 2.52 to 2.61 Å with Au on Zn4's site (5 Zn).", "The swap is set against the supercell relaxed without it, which lies 0.03 eV above the undistorted crystal. A learned potential (PET-OMat) gave DFT its first guesses, and found no other low minimum by pushing the atoms around this pair, leaving aside any in which it goes back. Also relaxed: Au–Zn5 (2.59 Å), 0.13 eV higher; Au–Zn3 (5.46 Å), 0.21 eV higher; Au–Zn2 (6.20 Å), 0.25 eV higher; Au–Zn1 (2.93 Å), 0.25 eV higher; Ca–Zn3 (3.39 Å), 1.63 eV higher; Au–Ca (3.46 Å), 1.81 eV higher; Au–Ca (5.40 Å), 2.07 eV higher; Ca–Zn3 (5.36 Å), 2.15 eV higher; Ca–Zn2 (5.36 Å), 2.24 eV higher; Ca–Zn2 (3.39 Å), 2.36 eV higher; Ca–Zn5 (4.32 Å), 2.50 eV higher. Part of that comparison is only on the relaxation's coarser k-points. Ca–Zn4 (3.18 Å) and Ca–Zn5 (3.18 Å) don't count, since on relaxing one of the two atoms goes back to its own site. Further pairs were relaxed only with that potential, which puts Ca–Zn1 (3.46 Å) and Ca–Zn4 (4.14 Å) higher, though it can misrank them."]}, "run_times": {"this_property": ["The learned potential PET-OMat, relaxations of a supercell with an antisite pair, 2 runs (50 atoms): 55 s (11 defect positions) and 1.7 min (5 defect positions) on 16 vCPUs (AMD EPYC).", "r²SCAN relaxation in a fixed cell, 16 runs (50 atoms, 18 k-points): from 47 s (4 steps) to 6.5 min (21 steps) on 16 vCPUs (Intel Xeon), summing to 40 min.", "r²SCAN single point, 8 runs: from 97 s (10 atoms, 980 k-points) to 11 min (50 atoms, 196 k-points) on 16 vCPUs, summing to 55 min.", "r²SCAN single point (10 atoms, 90 k-points): 35 s on 4 vCPUs (Intel Xeon).", "Together these used 26 vCPU-hours.", "Its runs, timed or not, include those on the perfect crystal."]}}